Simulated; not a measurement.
{"formula": "BiCu3Cr4O12", "space_group": "Im-3", "property": "effective masses", "method": {"name": "r²SCAN+U without spin–orbit coupling or phonons, as the bare bands' conductivity masses, averaged over each edge's carriers at 300 K", "program": "The DFT code and BoltzTraP2 26.3.1"}, "notes": ["The distance to the next band is the least at one k-point, among the states within 0.1 eV of the edge.", "Spin–orbit coupling on its heavy atoms can change the masses markedly.", "The moments are held in their order, which a real crystal may have lost at 300 K. Another order, even of nearly the same energy, can halve or double a heavy mass.", "These masses can depend strongly on the U, and with the same U two codes differed by a quarter in one of our tests. Real carriers in such a crystal may hop as small polarons, which are left out.", "The remaining notes are on the crystal's structure and ground state.", "r²SCAN binds monovalent Cu in oxides too weakly against divalent Cu and the metal, by about 0.1 eV for each Cu atom in our test against measurement. So it makes Cu₂O unstable against CuO and Cu, though the real one is stable.", "In our tests on oxides, the gap in r²SCAN with a U missed measured ones by 0.5 eV on average, and was about as often too wide as too narrow.", "r²SCAN+U can choose the wrong magnetic order, or give one to a crystal that really has none."], "caution": "Some of these results are doubtful; see the notes after them.", "values": {"electron_mass_mₑ": 3.9, "electron_density_of_states_mass_mₑ": 8.0, "effective_density_of_conduction_states_at_300_K_per_cm3": 5.7e+20, "distance_to_the_next_conduction_band_of_its_spin_eV": 0.0, "hole_mass_mₑ": 3.7, "hole_density_of_states_mass_mₑ": 3.9, "effective_density_of_valence_states_at_300_K_per_cm3": 1.9e+20, "distance_to_the_next_valence_band_of_its_spin_eV": 0.0}, "structure": {"cell": {"a": 7.304}, "sites": [["Bi", "2a", 0, 0, 0], ["Cu", "6b", 0, 0.5, 0.5], ["Cr", "8c", 0.25, 0.25, 0.25], ["O", "24g", 0, 0.1725, 0.3105]], "relaxed_in": "r²SCAN+U (U = 1 eV on Cr)", "starting_structure": "a calculated one from the Alexandria database"}, "ground_state": {"method": "r²SCAN+U", "program": "dft", "energy_above_hull_meV_per_atom": 1, "magnetic_order": "antiferromagnetic"}, "notes_on_the_results": {"notes": ["Three bands of one spin meet at the conduction bottom, to within 5 meV.", "The gap of these bands, 0.62 eV, is well under HSE06's, 1.59, but HSE06 can overstate the gaps of such compounds, so either may be the nearer.", "The magnetic cell is twice as large as the crystal's primitive cell. That folds the bands, so the next band can be the same one, brought from another wavevector.", "The remaining notes are on the crystal's structure and ground state.", "The ground state's band edges weren't searched for again with spin–orbit coupling, so its gap with that may be too wide."], "on_the_method": {"known_error": "We have no test on magnets or on bands as narrow as its electrons' and holes', whose masses depend strongly on the functional and the U, and whose real carriers often hop as small polarons."}}, "run_times": {"this_property": ["r²SCAN+U single point with band energies, 8 runs (40 atoms, 5×5×5 k-mesh, spin-polarised): from 15 s (bands at 4 k-points) to 1.7 min (bands at 160 k-points) on 16 vCPUs (AMD EPYC), summing to 9.6 min.", "BoltzTraP2, band interpolation and Boltzmann transport (40 atoms, 26 bands, 221 irreducible k-points): 11 s on 4 vCPUs (AMD EPYC).", "Together these used 2.6 vCPU-hours."]}}